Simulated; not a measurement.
{"property": "core-level binding energies and their shifts (XPS)", "surface": "bare InP(110)", "species": "H2S (hydrogen sulfide), adsorbed whole. Its S is bonded to 1 In of the surface.", "structure_from": "r²SCAN+rVV10 in our DFT code relaxed it, after a search with a learned potential. It's the lowest structure found in which the adsorbate stays whole, and its reactions, which may lead lower, weren't searched for. In that functional it lies at -0.89 eV from the clean slab and the free adsorbate.", "series": ["Core levels after adsorption of the hydrides of Si, P, S and Cl on bare InP(110), changing the element", "Core levels after adsorption of H2S on the bare (110) faces of zinc-blende semiconductors, changing the compound"], "slab": "The slab was cut from the bulk crystal, with 5 atomic layers and a bare, relaxed back. The lowest 2 are held. Here its cell has 30 In, 30 P, S and 2 H in all, on 1.47 nm², which makes 0.68 of the added species per nm².", "definition": "A binding energy is the energy that takes one electron out of that atom's core shell, with the other electrons relaxed and the nuclei held, as in the main line of an X-ray photoelectron spectrum (XPS). It counts from the clean face's vacuum level, with the substrate's own lines held where they are on the clean face, as spectra are aligned in practice. A measured spectrum counts from the sample's Fermi level, and so lies several eV lower, so it's the distances between the lines here, the substrate's included, that compare with one. A shift is this line less the other, so that a positive one is a higher binding energy. Its initial-state part is the change in the depth of the shell's Kohn–Sham level without a hole, and its final-state part is the rest, which is negative where the hole is better screened. Satellites, multiplets and vibrations are left out.", "method": "Plane-wave PAW DFT in VASP 6.6.1, in r²SCAN, HSE06 and PBEsol, all on that one structure, with a cutoff of 450 eV, real-space projectors, Gaussian smearing of 0.05 eV, a shifted 2×2 mesh, and the Coulomb kernel cut off across the vacuum. The PAW files are In_d, P_GW, S_GW and H. Each energy is the difference of two self-consistent total energies, with and without the hole (ΔSCF). The hole is spherical and has no spin, and the rest of the core is frozen. The runs have no spin. The electron leaves the slab. Our own classical correction turns the thin slab, with a hole in every cell, into a thick solid with one hole. It treats the hole as a charge in a layered dielectric (after Komsa and Pasquarello, Phys. Rev. Lett. 110, 095505, 2013), whose permittivity is the slab's own answer to a field in r²SCAN. With a hole the bands' fillings are held, with few or no empty bands, so VASP's warnings of too few bands and of their order are expected. The energy is minimised until a step gains under 3 meV, or for at most 16 steps (twice, if those still gain over 30), in PBEsol from the ground state's orbitals, and then in each other functional from the last one's. That aims at the state which grows out of the ground state, though where the hole pulls an empty level down, electrons can drift into it. HSE06 took one point of that mesh, plus r²SCAN's change from there to the whole mesh. Charges are Bader's, from critic2, and count the hole's own. They're only a rough guide to a shift, since a hole makes its atom's basin swell, and the border between two atoms of one element moves easily. So a species' gain of Bader electrons overstates what the hole draws from the slab, most of all where its atom is bonded to the surface. A bond here is a distance within about 0.4 Å of the sum of two covalent radii.", "scale": "The calculation gives only differences, so each functional is made to match one measured line of each element, which no shift depends on: S 2p3/2 at 170.2 eV in H2S gas (as given by Jolly, 1980); In 3d5/2 at 443.9 eV from the Fermi level in indium (as given by the X-Ray Data Booklet), with HSE06 made to match r²SCAN on InMe3 gas instead; P 2p3/2 at 137.04 eV in PH3 gas (our estimate from the 136.87 eV of Perry et al., 1974, on a later calibration). ", "known_errors": "Our lab check was on bare and ended faces of Si, Ge, diamond and SiC, small organic molecules on Si and Ge, and bare III–V faces. r²SCAN missed 31 measured shifts between two lines of one element in one sample by 0.12 eV on average, or 25% of their mean size (HSE06 by 0.12 eV and PBEsol by 0.14 eV), and by 0.6 at most, and had the right sign in 24 of the 25 of 0.2 eV or more. It missed 6 distances between lines of unlike elements by 0.17 eV on average, or 0.06% (HSE06 by 0.16 eV and PBEsol by 0.24 eV), and by 0.3 at most. In a change of those from one species or surface to another it missed by 0.23 eV, or 25% of the changes' mean size. That met our own marks. It had no case like this one, with such a species on this sort of substrate, so these values' errors may be larger. The scale of In is set in a metallic crystal, and carries over to other materials less well. On such scales r²SCAN's binding energies of gases were off from measurements by -0.1 to +0.1 eV for Sn, -1.2 to -0.3 eV for Ti, -1.1 to -0.3 eV for Cr, +0.3 to +0.4 eV for Fe and +0.2 to +0.9 eV for Co (at most 0.3%), and no other element was tested. A distance between such a line and another element's has that error too, and shifts between like compounds should be surer. On the molecules by which we chose the PAW files, r²SCAN's shifts differed on average from those of all-electron PySCF, whose whole core relaxes, by 0.29 eV for S (6%; 6 molecules; 0.05 eV in the final-state part alone), 0.04 eV for In (2%; 3 molecules; 0.08 eV in the final-state part alone) and 0.25 eV for P (7%; 6 molecules; 0.10 eV in the final-state part alone). In tests on a few insulators and semiconductors, a line moved by 0.03 eV on average and 0.16 at most with the holes twice as far apart, at the same coverage (21 holes, in PBEsol); by 0.03 eV on average and 0.10 at most with a thicker slab (9 holes, in PBEsol); by 0.01 eV on average and 0.08 at most with a finer k-mesh (15 holes, in PBEsol); by 0.03 eV on average and 0.13 at most with a cutoff of 600 eV and exact projectors (9 holes, in r²SCAN). Between our thin slabs of one compound, the distance of the substrate's own lines from each other varies by up to about 0.4 eV (0.7 in SrTiO₃). No shift of a surface species from a free molecule was checked against measurements, and such a one also has the error of the face's vacuum level. The lines are for this coverage, and include the field of the species in the other cells. In three PBEsol tests outside metals, a quarter of the coverage moved a line by 0.14 to 0.37 eV, or 14 to 27% of the species' change to the vacuum level. A line also depends on its structure: bonds 0.02 Å shorter moved one molecule's Hf 4f by 0.22 eV.", "substrate": {"about": "Its own lines are of a hole on one atom near the clean slab's middle, which is only 4 Å under its outermost atoms, moved by their initial-state shifts to the mean of that element's atoms there.", "binding_energy_eV": {"In 3d5/2": {"r²SCAN": 449.21, "HSE06": 449.18, "PBEsol": 449.12}, "P 2p3/2": {"r²SCAN": 133.32, "HSE06": 133.34, "PBEsol": 133.51}}, "electronic_permittivity_in_the_slab's_middle_in_r²SCAN": 10.2, "change_of_the_vacuum_level_from_the_clean_face's_in_r²SCAN_eV": -0.13}, "lines": [{"line": "S 2p3/2", "atom": "S1", "which_is": "S in H2S, bonded to 2 H, and to In of the surface", "atoms_like_it_with_itself": 1, "bond_lengths_ang": {"H": [1.37, 1.37], "surface In": [2.74]}, "height_over_the_clean_face's_outermost_heavy_atom_ang": 1.6, "binding_energy_eV": {"r²SCAN": 168.38, "HSE06": 168.43, "PBEsol": 168.29}, "shifts": [{"from": "free H2S's S bonded to 2 H", "eV": {"r²SCAN": -1.82, "HSE06": -1.77, "PBEsol": -1.91}, "initial-state_part_in_r²SCAN_eV": 1.24, "final-state_part_in_r²SCAN_eV": -3.06}], "in_r²SCAN": {"bader_charge_without_and_with_the_hole_e": [-0.12, -0.17], "species'_gain_of_bader_electrons_with_the_hole": 0.47, "correction_for_the_hole's_images_already_included_eV": 2.13}}, {"line": "In 3d5/2", "atom": "In2", "which_is": "surface In bonded to 3 P, and to S of the species", "atoms_like_it_with_itself": 1, "bond_lengths_ang": {"P": [2.54, 2.54, 2.54], "species S": [2.74]}, "height_over_the_clean_face's_outermost_heavy_atom_ang": -0.5, "binding_energy_eV": {"r²SCAN": 449.3, "HSE06": 449.28, "PBEsol": 449.2}, "shifts": [{"from": "the substrate's own line", "eV": {"r²SCAN": 0.08, "HSE06": 0.1, "PBEsol": 0.08}, "initial-state_part_in_r²SCAN_eV": -0.11, "final-state_part_in_r²SCAN_eV": 0.19}], "in_r²SCAN": {"bader_charge_without_and_with_the_hole_e": [0.92, 1.07], "correction_for_the_hole's_images_already_included_eV": 1.98}}], "agreement_of_the_functionals": {"shifts_whose_sign_they_agree_on": 1, "shifts_whose_sign_they_disagree_on": 0, "other_shifts_within_0.1_eV_of_zero_in_one_or_more": 1, "their_mean_span": "0.08 eV, or 8% of the shifts' mean size"}, "clean_face's_top_atoms'_binding_energies_in_r²SCAN_eV": ["In bonded to 3 P, 0.7 Å deep: 449.51"], "structure": {"about": "In Å, with z along the outward normal. The atoms with lines are numbered, and the rest of the species and the slab's nearest atoms follow.", "cell_ang": [[12.486, 0.0, 0.0], [0.0, 11.772, 0.0], [0.0, 0.0, 21.0]], "atoms": ["S1 0.00 0.00 0.00", "In2 0.00 1.78 -2.08", "H 0.97 -0.83 -0.50", "H -0.98 -0.83 -0.49", "P -2.09 -2.71 -1.67", "P 2.07 -2.71 -1.67", "P -0.01 0.07 -3.96", "P -2.08 3.16 -1.61", "P 2.07 3.16 -1.61"]}, "run_times": ["the ground state of a slab in VASP, in PBEsol and then r²SCAN, with its answer to a field (63 atoms): 621 s on 16 vCPUs (Intel Xeon).", "the ground state of a slab in VASP, in PBEsol and then r²SCAN and then HSE06 (63 atoms): 905 s on 16 vCPUs (AMD EPYC).", "a core hole of a slab in VASP, in PBEsol and then r²SCAN, 2 runs (63 atoms): 361 to 500 s each on 16 vCPUs (AMD EPYC, Intel Xeon).", "a core hole of a slab in VASP, in PBEsol and then r²SCAN and then HSE06, 2 runs (63 atoms): 891 to 1,323 s each on 16 vCPUs (AMD EPYC, Intel Xeon)."]}